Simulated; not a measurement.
{"formula": "BaCa4Te5", "space_group": "C2/m", "property": "spin–orbit splittings at the band edges", "method": {"name": "r²SCAN with spin–orbit coupling", "program": "dft", "known_error": "In our tests on 11 semiconductors with no atom heavier than tellurium, r²SCAN's split-off energies were typically 5% under the measured ones (in Carrier and Wei, arXiv:cond-mat/0403409), while its gaps are usually too narrow, and its spin splittings have had only one test against measurement (Sakano et al., arXiv:1205.3005)."}, "notes": ["The bands, and so the gap, were made self-consistent with spin–orbit coupling, with no atom moved.", "The crystal has an inversion, which with time reversal keeps every level twofold, so no band's spins are split.", "Coordinates of k are in the reciprocal axes of the conventional cell.", "The remaining notes are on the crystal's structure and ground state.", "The gap in r²SCAN+rVV10 is typically 20 to 30% too narrow, by our tests.", "With spin–orbit coupling a gap in r²SCAN+rVV10 is usually too narrow, so it needn't be nearer the real one than the gap without."], "structure": {"cell": {"a": 15.209, "b": 4.579, "c": 11.258, "beta": 119.51}, "sites": [["Ba", "2a", 0, 0, 0], ["Ca", "4i", 0.2017, 0, 0.7928], ["Ca", "4i", 0.4038, 0, 0.6006], ["Te", "2c", 0, 0, 0.5], ["Te", "4i", 0.2057, 0, 0.3143], ["Te", "4i", 0.3903, 0, 0.1091]], "relaxed_in": "r²SCAN+rVV10", "starting_structure": "a calculated one from the Alexandria database"}, "values": {"r²SCAN_gap_without_the_coupling_eV": 1.87, "r²SCAN_gap_with_the_coupling_eV": 1.6, "valence_top_at": "Γ", "conduction_bottom_at": "zone-boundary point k = (1, 0, 0)", "valence_spin_splitting_meV": 0, "valence_spin_splitting_coefficient_α_eV_Å": 0, "conduction_spin_splitting_meV": 0, "conduction_spin_splitting_coefficient_α_eV_Å": 0}, "ground_state": {"method": "r²SCAN+rVV10", "program": "dft", "energy_above_hull_meV_per_atom": 26, "magnetic_order": "none"}, "notes_on_the_results": {"notes": ["Without the coupling, the valence edge at Γ has three levels within 20 meV. With it, the second pair of levels there lies 13 meV lower than the first, and the third 854 meV lower. The closest fit to one threefold level has a split-off energy of 847 meV. That doesn't count as a value, since without the coupling another level lies 776 meV lower, and the coupling here may be strong enough to mingle the two.", "Without the coupling, the conduction edge isn't a threefold level that lies clear of the other bands, so it gets no split-off energy."]}, "run_times": {"this_property": ["r²SCAN single point, 2 runs (10 atoms): 12 s (30 k-points) and 18 s (108 k-points) on 4 vCPUs (AMD EPYC).", "r²SCAN single point with band energies (10 atoms, 30 k-points, bands at 64 k-points): 11 s on 16 vCPUs (AMD EPYC).", "r²SCAN single point with band energies, 3 runs (10 atoms, 30 k-points): from 13 s (bands at 20 k-points) to 20 s (bands at 36 k-points) on 4 vCPUs (AMD EPYC), summing to 48 s.", "r²SCAN+SOC single point with band energies (10 atoms, 30 k-points, with a search for the band edges over many further k-points): 29 s on 16 vCPUs (AMD EPYC).", "Together these used 16 vCPU-minutes."]}}